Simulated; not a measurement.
{"material": "amorphous Ti₇₂Ta₁₄Te₁₄ oxide", "family": "optical oxide films and glasses", "design": {"base": "Ti", "second": "Ta", "second_percent": 14, "third": "Te", "third_percent": 14, "fourth": null, "fourth_percent": 0}, "nominal_atomic_percent": {"O": 67.43, "Ta": 4.56, "Te": 4.56, "Ti": 23.45}, "method": "One cell of this glass, which learned potentials quenched from the melt and DFT then relaxed. One cell's values scatter about the glass's. Springs kept the hot anions from pairing. So fast a quench leaves more disorder than a real glass has, and the composition may really crystallise or unmix. VASP then calculated the cells in r²SCAN+rVV10 at one k-point, without spin. A cell counts as relaxed if no force is over 0.15 eV/Å. A learned potential proposes how the ions follow a strain or a field, and directions in which it slides are pinned. That can leave one cell's modulus a fifth too high. The moduli are Voigt's averages, an upper bound. Neighbours are counted within 1.32 times the cation's usual distance to its three nearest anions, and their means are over the cations. The mean bond length averages each kind of bond's median. The formation energy is from the elements' crystals and molecules, whose runs had their own cutoff and k-meshes, with no correction. The electrons' responses are plain r²SCAN's. The spectrum is of independent electrons on a finer mesh, with the empty bands raised by HSE06's shift. Tauc's line is fitted where α is 30,000 to 200,000 per cm, and no gap is given where it ends well below the cells' lowest transitions. The index is at 633 nm, from ε∞ in a finite field, with that spectrum's dispersion.", "check_against_measurements": {"summary": "Against measurements on dense films and bulk glasses of oxides and oxynitrides, this method's mean error, and its root-mean-square error in a change, were: density 1% low and 5% (45 cases); Young's modulus 18% low and 21% (29 cases); index 1% high and 3% (34 cases); dielectric constant κ 3% low and 37% (76 cases); Tauc gap 13% low and 23% (31 cases, and 1 with no value). Over amorphous materials of all sorts, they were 1% high and 2% for 50 bond lengths, and 1% high and 13% for 53 coordination numbers. No formation energy or thermal conductivity was compared.", "properties": {"density": {"bar": "met", "least_change_taken_as_resolved": "12%"}, "Young's modulus": {"bar": "missed, with an error in a change of 21% (23% among films), against a bar of 11% and 64% for predicting no change", "least_change_taken_as_resolved": "26%"}, "refractive index": {"bar": "missed, with an error in a change of 4.1% among films, against a bar of 3.5% and 19% for predicting no change", "least_change_taken_as_resolved": "7%"}, "dielectric constant κ": {"bar": "missed, with an error in a change of 37% (45% among films), against a bar of 15% and 90% for predicting no change", "least_change_taken_as_resolved": "57%"}, "Tauc gap": {"bar": "missed, with an error in a change of 23%, against a bar of 9% and 39% for predicting no change", "least_change_taken_as_resolved": "26%"}, "mean bond length": {"bar": "missed, with an error in a change of 2.7% among films, against a bar of 2% and 22% for predicting no change", "least_change_taken_as_resolved": "4%"}, "mean coordination number": {"bar": "missed, with an error in a change of 13% (15% among films), against a bar of 10% and 69% for predicting no change", "least_change_taken_as_resolved": "17%"}}}, "atoms_in_the_cell": {"O": 66, "Ta": 4, "Te": 5, "Ti": 23}, "density_g_per_cm3": 4.954, "youngs_modulus_gpa": 109.795, "mean_coordination": 5.125, "mean_bond_length_angstrom": 1.928, "formation_energy_ev_per_atom": -2.929, "bulk_modulus_gpa": 89.574, "shear_modulus_gpa": 42.369, "failures": [], "structure_from_the_learned_potential": {"cubic_cell_side_angstrom": 10.538, "positions_angstrom": {"O": [[1.542, 2.686, 8.036], [5.098, 8.272, 9.279], [9.711, 8.204, 2.617], [9.282, 0.416, 0.82], [10.333, 3.78, 9.718], [0.535, 9.052, 10.13], [7.935, 4.133, 0.257], [6.267, 8.053, 3.943], [2.535, 0.399, 9.102], [8.215, 2.576, 3.809], [7.31, 9.479, 1.83], [0.441, 3.656, 4.296], [0.519, 1.498, 5.963], [6.732, 6.144, 6.367], [8.01, 0.555, 6.117], [2.7, 0.489, 6.39], [4.472, 9.543, 5.258], [2.287, 10.135, 1.109], [0.503, 6.405, 3.926], [5.087, 5.568, 8.662], [6.604, 8.751, 6.834], [7.155, 10.225, 9.667], [5.106, 9.06, 1.122], [8.747, 5.601, 8.139], [5.418, 2.906, 3.772], [3.697, 8.561, 3.188], [8.696, 5.195, 5.034], [1.909, 8.917, 7.881], [1.155, 4.725, 1.603], [9.373, 0.308, 3.603], [8.738, 7.941, 5.127], [1.212, 9.41, 3.745], [10.427, 0.612, 8.478], [9.027, 9.0, 8.059], [3.315, 5.592, 3.546], [6.817, 1.746, 1.479], [1.578, 7.393, 1.486], [1.58, 1.231, 3.198], [9.977, 6.351, 0.006], [4.246, 1.793, 0.259], [3.237, 3.161, 2.495], [10.533, 9.598, 5.873], [6.866, 3.77, 8.219], [2.768, 2.95, 5.182], [5.334, 1.477, 6.036], [7.003, 3.278, 5.943], [4.035, 7.39, 7.009], [0.137, 7.065, 7.655], [4.355, 2.381, 8.184], [6.677, 0.334, 3.731], [6.639, 6.787, 0.967], [4.604, 4.512, 5.941], [4.354, 0.543, 2.746], [1.741, 5.079, 6.619], [5.509, 4.088, 1.191], [8.795, 5.215, 2.286], [2.127, 7.67, 5.453], [2.489, 6.586, 9.108], [7.285, 7.316, 9.02], [3.101, 4.167, 9.95], [6.479, 5.482, 3.506], [1.603, 2.174, 0.438], [10.005, 3.013, 1.942], [8.763, 8.508, 10.51], [8.538, 1.857, 9.234], [9.703, 3.466, 6.93]], "Ta": [[4.961, 2.288, 1.965], [6.614, 8.567, 0.03], [2.923, 2.314, 9.493], [1.906, 6.839, 7.261]], "Te": [[3.944, 5.826, 10.099], [4.444, 0.01, 6.889], [4.019, 7.612, 4.946], [6.98, 2.75, 9.88], [2.449, 9.198, 9.914]], "Ti": [[9.194, 7.173, 8.891], [0.357, 0.468, 4.424], [6.892, 5.235, 1.738], [3.971, 3.956, 4.266], [5.641, 9.449, 2.886], [2.696, 10.155, 2.777], [8.297, 9.321, 6.426], [8.128, 0.543, 2.219], [9.003, 10.331, 9.659], [10.237, 2.557, 8.407], [10.366, 7.92, 0.96], [1.24, 3.365, 5.97], [9.296, 3.988, 3.641], [8.18, 4.613, 6.77], [5.419, 3.328, 6.975], [9.86, 4.497, 0.726], [1.382, 2.761, 2.064], [7.07, 1.632, 4.97], [1.764, 6.048, 2.676], [10.462, 8.082, 4.268], [1.071, 10.461, 7.189], [5.808, 7.319, 7.846], [7.276, 6.62, 4.71]]}}, "structure_relaxed_by_dft": {"cubic_cell_side_angstrom": 10.566, "positions_angstrom": {"O": [[1.532, 2.683, 8.05], [5.136, 8.305, 9.307], [9.69, 8.246, 2.614], [9.307, 0.44, 0.801], [10.34, 3.79, 9.749], [0.537, 9.082, 10.154], [7.94, 4.149, 0.252], [6.354, 8.101, 3.938], [2.513, 0.413, 9.123], [8.248, 2.552, 3.808], [7.338, 9.555, 1.801], [0.428, 3.674, 4.326], [0.53, 1.494, 5.956], [6.763, 6.142, 6.399], [8.036, 0.538, 6.138], [2.723, 0.485, 6.398], [4.507, 9.554, 5.299], [2.316, 10.155, 1.098], [0.451, 6.437, 3.948], [5.128, 5.591, 8.739], [6.629, 8.751, 6.857], [7.186, 10.236, 9.662], [5.133, 9.051, 1.136], [8.791, 5.638, 8.12], [5.409, 2.912, 3.789], [3.727, 8.595, 3.225], [8.691, 5.187, 5.042], [1.921, 8.95, 7.885], [1.138, 4.749, 1.632], [9.391, 0.271, 3.606], [8.773, 7.942, 5.17], [1.218, 9.432, 3.752], [10.434, 0.613, 8.475], [9.059, 9.003, 8.073], [3.282, 5.607, 3.578], [6.833, 1.788, 1.472], [1.563, 7.418, 1.509], [1.575, 1.223, 3.181], [9.981, 6.375, 0.036], [4.256, 1.826, 0.25], [3.235, 3.167, 2.5], [0.021, 9.624, 5.878], [6.892, 3.776, 8.217], [2.769, 2.96, 5.208], [5.364, 1.448, 6.064], [7.021, 3.259, 5.937], [4.069, 7.402, 7.029], [0.179, 7.082, 7.749], [4.35, 2.382, 8.188], [6.692, 0.346, 3.723], [6.681, 6.811, 0.976], [4.634, 4.503, 5.949], [4.356, 0.544, 2.731], [1.743, 5.096, 6.636], [5.498, 4.121, 1.226], [8.802, 5.216, 2.301], [2.174, 7.67, 5.461], [2.534, 6.606, 9.128], [7.318, 7.328, 9.059], [3.104, 4.195, 9.942], [6.484, 5.504, 3.522], [1.606, 2.204, 0.431], [10.037, 3.029, 1.946], [8.797, 8.542, 10.536], [8.539, 1.878, 9.25], [9.71, 3.456, 6.954]], "Ta": [[4.969, 2.288, 1.978], [6.653, 8.593, 0.03], [2.926, 2.331, 9.513], [1.937, 6.863, 7.286]], "Te": [[3.953, 5.84, 10.145], [4.452, 10.563, 6.913], [4.048, 7.64, 4.971], [6.999, 2.773, 9.893], [2.433, 9.241, 9.924]], "Ti": [[9.234, 7.195, 8.925], [0.357, 0.474, 4.417], [6.9, 5.248, 1.743], [3.966, 3.969, 4.282], [5.684, 9.464, 2.884], [2.709, 10.17, 2.778], [8.305, 9.324, 6.45], [8.159, 0.584, 2.213], [9.031, 10.359, 9.676], [10.251, 2.564, 8.436], [10.386, 7.955, 0.979], [1.235, 3.377, 6.0], [9.311, 3.989, 3.658], [8.184, 4.622, 6.798], [5.442, 3.303, 6.973], [9.872, 4.517, 0.732], [1.384, 2.771, 2.068], [7.103, 1.612, 4.985], [1.734, 6.074, 2.713], [10.457, 8.126, 4.263], [1.071, 10.497, 7.192], [5.831, 7.322, 7.895], [7.288, 6.626, 4.727]]}}, "run_times": ["melt and quench on the learned potential PET-MAD-S 1.6 (with VASP's single points, to correct its pressure), 6 runs (98 to 101 atoms): 5,532 to 7,278 s each on 4 vCPUs (AMD EPYC).", "r²SCAN+rVV10 relaxation in VASP, 6 runs (98 to 101 atoms): 608 to 3,008 s each on 16 vCPUs (AMD EPYC).", "r²SCAN response to a field in VASP, 4 runs (98 to 101 atoms): 1,251 to 1,910 s each on 16 vCPUs (AMD EPYC, Intel Xeon).", "r²SCAN+rVV10 force constants in VASP, 4 runs (98 to 101 atoms): 485 to 988 s each on 16 vCPUs (AMD EPYC, Intel Xeon).", "r²SCAN+rVV10 elastic constants in VASP, 4 runs (98 to 101 atoms): 881 to 1,637 s each on 16 vCPUs (AMD EPYC, Intel Xeon).", "HSE06 levels in VASP, 4 runs (98 to 101 atoms): 207 to 288 s each on 16 vCPUs (AMD EPYC, Intel Xeon).", "r²SCAN optical spectrum in VASP, 4 runs (98 to 101 atoms): 610 to 878 s each on 16 vCPUs (AMD EPYC).", "r²SCAN+rVV10 elastic constants in VASP, with no result, 2 runs: 898 to 1,762 s each on 16 vCPUs (AMD EPYC)."]}